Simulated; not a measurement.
{"formula": "HI", "space_group": "C2/c", "property": "effective masses", "method": {"name": "r²SCAN+rVV10 without spin–orbit coupling or phonons, as the bare bands' conductivity masses, averaged over each edge's carriers at 300 K", "program": "The DFT code and BoltzTraP2 26.3.1", "known_error": "We have no test on crystals of molecules, whose masses depend strongly on the functional, and whose real carriers often hop as small polarons."}, "notes": ["A carrier's mass is the harmonic mean over directions.", "The distance to the next band is the least at one k-point, among the states within 0.1 eV of the edge.", "Spin–orbit coupling on its heavy atoms can change the masses markedly.", "The remaining notes are on the crystal's structure and ground state.", "In a crystal of molecules, the gap in r²SCAN+rVV10 was typically 35 to 45% narrower than by G₀W₀ in our tests.", "With spin–orbit coupling a gap in r²SCAN+rVV10 is usually too narrow, so it needn't be nearer the real one than the gap without."], "structure": {"cell": {"a": 11.668, "b": 11.6, "c": 8.788, "beta": 131.62}, "sites": [["H", "8f", 0.0831, 0.1479, 0.4852], ["H", "8f", 0.1471, 0.4103, 0.4982], ["I", "8f", 0.0202, 0.2466, 0.0197], ["I", "8f", 0.2529, 0.0116, 0.9987]], "relaxed_in": "r²SCAN+rVV10", "starting_structure": "a measured one, of the deuterated compound, from the Crystallography Open Database"}, "values": {"electron_mass_mₑ": 0.54, "electron_masses_by_direction_mₑ": {"at 2° from the normal to the ab plane": 2.6, "across that direction": 0.39}, "electron_density_of_states_mass_mₑ": 0.71, "effective_density_of_conduction_states_at_300_K_per_cm3": 1.5e+19, "conduction_bottom_at": "Γ", "distance_to_the_next_conduction_band_eV": 0.53, "hole_mass_mₑ": 1.1, "hole_masses_by_direction_mₑ": {"at 2° from the normal to the ab plane": 0.52, "along b": 2.5, "at 2° from a": 2.6}, "hole_density_of_states_mass_mₑ": 1.4, "effective_density_of_valence_states_at_300_K_per_cm3": 4.3e+19, "valence_top_at": "Γ", "distance_to_the_next_valence_band_eV": 0.27}, "ground_state": {"method": "r²SCAN+rVV10", "program": "dft", "energy_above_hull_meV_per_atom": 12, "magnetic_order": "none"}, "run_times": {"this_property": ["r²SCAN+rVV10 single point with band energies, 6 runs (16 atoms, 3×3×3 k-mesh): from 9 s (bands at 39 k-points) to 23 s (bands at 320 k-points) on 16 vCPUs (AMD EPYC), summing to 95 s.", "BoltzTraP2, band interpolation and Boltzmann transport (16 atoms, 8 bands, 693 irreducible k-points): 20 s on 4 vCPUs (Intel Xeon).", "Together these used 27 vCPU-minutes."]}}